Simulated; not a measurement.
{"formula": "Cu2Au5In", "space_group": "I4/mmm", "property": "orbital make-up of the electronic states", "method": {"name": "r²SCAN, with Löwdin's projections of the states", "program": "our DFT code", "known_error": "In our tests on 61 crystals, our DFT code and VASP agreed within 0.05 eV on a centre and 1 point on a share nine times in ten, but another choice of orbitals often changes a share by 10 to 60% of itself, and typically moves a centre by 0.1 eV, or by 0.3 for an early metal's d and 0.7 for a metal's p."}, "notes": ["Our DFT code projects the states on free atoms' orbitals, made orthogonal by Löwdin's method, and our own script averages over energy, so counts and shares are approximate.", "A shell's centre is the mean energy of the middle 80% of its filled states, over all its element's atoms, and its marks are the means around their 10% and 90% points. Its count includes its share of the bonds, so a formally empty shell has one too.", "Energies are from the Fermi level, and states are counted down to −12 eV, or −17 for In 5s and In 5p. A shell may have gaps between its marks, so its centre is a mean and needn't be a level. Weight in a distant band can pull a mark far out, and the centre too.", "Densities of states are of both spins, and are converged to about 5%, except beside narrow peaks and in dips. Those at the Fermi level are averaged over about 0.1 eV, so beside a steep edge they take in its tail.", "These states are calculated without spin–orbit coupling, which would split Au 5d and In 5p."], "caution": "Some of these results are doubtful; see the notes after them.", "values": {"filled_shells": {"Cu 3d": {"electrons_per_atom": 9.8, "centre_eV": -2.51, "lower_mark_eV": -4.1, "upper_mark_eV": -1.9}, "Au 5d": {"electrons_per_atom": 9.7, "centre_eV": -4.73, "lower_mark_eV": -6.5, "upper_mark_eV": -2.6}, "In 5s": {"electrons_per_atom": 1.4, "centre_eV": -6.33, "lower_mark_eV": -9.3, "upper_mark_eV": -1.2}, "In 5p": {"electrons_per_atom": 2.6, "centre_eV": -4.27, "lower_mark_eV": -7.5, "upper_mark_eV": -0.5}}, "states_at_the_fermi_level_per_eV_per_atom": 0.28, "mean_states_per_eV_per_atom_in_ranges_from_the_fermi_level": {"−1.5 to 0 eV": 0.33, "−0.3 to 0 eV": 0.34, "0 to 0.3 eV": 0.24, "0 to 1.5 eV": 0.26}, "shares_at_the_fermi_level_percent": {"Au 5d": 21, "In 5p": 20, "Cu 3d": 8, "In 5s": 5, "the rest": 47}, "states_at_the_fermi_level_per_eV_per_atom_of_its_element": {"Cu 3d": 0.092, "Au 5d": 0.093, "In 5s": 0.11, "In 5p": 0.44}}, "structure": {"cell": {"a": 5.731, "c": 8.07}, "sites": [["Cu", "4c", 0, 0.5, 0], ["Au", "2a", 0, 0, 0], ["Au", "8f", 0.25, 0.25, 0.25], ["In", "2b", 0, 0, 0.5]], "relaxed_in": "r²SCAN", "starting_structure": "a calculated one from the Alexandria database"}, "ground_state": {"method": "r²SCAN", "program": "our DFT code", "energy_above_hull_meV_per_atom": 49, "magnetic_order": "none"}, "notes_on_the_results": {"notes": ["Within 1.5 eV of the Fermi level the density of states, per eV and atom and averaged over about 0.1 eV, is highest (0.42) at the lower end of that range. Within 1.5 eV of the Fermi level it is lowest (0.23) at +0.15 eV.", "The rest of the states lies in shells that aren't named, such as most elements' outer s, or in no orbital, as between the atoms. At the Fermi level it is so large that the named shells are a poor description. Most metals' empty p shells aren't projected on, so their neighbours' counts and shares take in part of that weight."]}, "run_times": {"this_property": ["Our DFT code, r²SCAN single point with density of states (8 atoms, 9×9×9 k-mesh, 16×16×16 k-mesh for the density of states): 29 s on 16 vCPUs (AMD EPYC)."]}}